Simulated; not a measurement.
{"formula": "V6PdGe", "space_group": "Pm-3", "property": "altermagnetism and spin splitting", "method": {"name": "r²SCAN", "program": "dft", "known_error": "Its classing of a given order agreed with a second analysis for all 137 antiferromagnets in our tests, so it is as sure as the calculated order and structure."}, "notes": ["The remaining notes are on the crystal's structure and ground state.", "r²SCAN can give a metal moments that are too large, or that the real one lacks, and can choose the wrong order."], "caution": "The crystal's structure or ground state is in some doubt; see the notes after the results.", "values": {"is_altermagnet": false, "largest_spin_moment_within_a_sphere_μB": 0.85}, "structure": {"cell": {"a": 4.789}, "sites": [["V", "6f", 0.2507, 0, 0.5], ["Pd", "1a", 0, 0, 0], ["Ge", "1b", 0.5, 0.5, 0.5]], "relaxed_in": "r²SCAN", "starting_structure": "a calculated one, made by putting other elements into a structure from the Materials Project or the Crystallography Open Database and relaxing it with the learned potential PET-OMat"}, "ground_state": {"method": "r²SCAN", "program": "dft", "energy_above_hull_meV_per_atom": 28, "magnetic_order": "antiferromagnetic"}, "notes_on_the_results": {"notes": ["In the calculated order, spins are opposed in all of the V–V pairs at 2.39 Å and in half at 2.93 Å. The real crystal's pattern can be another.", "It isn't an altermagnet, since an inversion takes one spin's atoms to the other's, which makes the two spins' bands the same at every k-point. None of the orders that were searched is one.", "The remaining notes are on the crystal's structure and ground state.", "In its magnetic order, a distortion strains the crystal by up to 0.7% and shifts atoms by up to 0.02 Å, which is averaged out in the structure that is given."]}}